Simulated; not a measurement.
{"formula": "ScNi4Si", "space_group": "Cmmm", "property": "optical response and colour of a metal", "method": {"name": "r²SCAN", "program": "dft", "known_error": "In our tests on 21 metals, its reflectance near 633 nm missed the measured one by 4 percentage points in the median, but by 19 to 28 in copper, TiN and AuAl₂, and in an earlier test by 38 in VN."}, "notes": ["The spectrum is that of independent particles, without local fields or spin–orbit coupling. The free electrons' damping isn't calculated, but taken as 0.1 eV. The transitions between bands are smeared by 0.1 eV, and their lifetimes, which would smooth peaks and dips, are left out.", "A reflectance is a flat surface's at normal incidence, and the colour is that of its mirror reflection in daylight. They and ε are means over polarisations. The film is free-standing and has that mean ε, and the sunlight is AM1.5G. The sphere is far smaller than the wavelength, and a value for a range is a mean over photon energy.", "The lowest plasmon is taken as the first energy at which ε₁ rises through zero with an ε₂ under 2, or under 5 if that zero is sharp. The strongest peak of energy loss can lie far higher. Over 8 eV ε₁ often grazes zero, so the plasmon can be many eV wide, and another zero could have counted. Its energy hasn't been tested against measurement."], "values": {"unscreened_plasma_energy_of_free_electrons_eV": 4.54, "least_unscreened_plasma_energy_over_polarisations_eV": 4.12, "polarisation_of_plasmon_and_onset": "along b", "lowest_plasmon_eV": 16.27, "interband_onset_eV": null, "reflectance_percent": {"450 nm": 52, "550 nm": 58, "633 nm": 61, "650 nm": 62}, "permittivity_at_633_nm": {"ε1": -6.3, "ε2": 16}, "interband_ε2": {"0.5 eV": 98, "0.75 eV": 59, "1 eV": 38, "1.25 eV": 32, "1.5 eV": 23, "2 eV": 16, "3 eV": 11, "5 eV": 6.0}, "plasmonic_quality_−ε1/ε2_at_633_nm": 0.4, "colour_CIELAB": {"L*": 80, "a*": 2, "b*": 5, "C*": 6}, "sunlight_absorbed_by_an_opaque_piece_percent": 35, "daylight_through_a_10_nm_film_percent": 28, "width_of_hyperbolic_range_eV": 0.0, "absorption_of_a_small_sphere_in_water_um2_per_um3": {"400 to 700 nm": 20, "700 to 1350 nm": 4.4}, "mean_interband_ε2_from_800_to_2500_nm": 45}, "structure": {"cell": {"a": 4.858, "b": 7.897, "c": 3.909}, "sites": [["Sc", "2a", 0, 0, 0], ["Ni", "4f", 0.25, 0.25, 0.5], ["Ni", "4i", 0, 0.3387, 0], ["Si", "2c", 0.5, 0, 0.5]], "relaxed_in": "r²SCAN", "starting_structure": "a calculated one, made by putting other elements into a structure from the Materials Project or the Crystallography Open Database and relaxing it with the learned potential PET-OMat"}, "ground_state": {"method": "r²SCAN", "program": "dft", "energy_above_hull_meV_per_atom": 5, "magnetic_order": "none"}, "notes_on_the_results": {"notes": ["The free electrons' plasma energy is 4.54 eV (4.1 along a, 5.0 along b and 4.5 along c). The plasmon is given for light polarised along b, where the crystal conducts best. That polarisation's ε₁ first rises through zero at 8.81 eV, but with an ε₂ of 3.2 that is too damped to count as a plasmon. With such a loss a zero counts only if its width is under a fifth of its energy, and this one's width is 2.16 eV. The lowest zero that is sharp, or has little loss, is the plasmon at 16.27 eV.", "For light polarised along b, the ε₂ of the transitions between bands is already over 1 at 0.3 eV, the lowest energy that is looked at, so no onset is given. A clear window, in which it stays under 1 just above the plasmon, is looked for only where the plasmon lies under 5 eV.", "At 633 nm, depending on the polarisation, it reflects 65% along a, 56% along b and 63% along c, a contrast of 9 points.", "The absorption of a small sphere of it in water has no strong, clear peak between 0.5 and 5 eV, but rises to 69 μm² per μm³ by 5 eV. The sphere's plasmon needs ε₁ near −3.5 and a small ε₂.", "From 5.27 eV to 8 eV, the highest that is looked at, ε₁ is negative for one polarisation and positive for another, and that is the widest of several such stretches. But to count as hyperbolic it has to be larger in size than ε₂ in both, and no such range is 0.05 eV wide. Within that stretch it comes nearest at 6.96 eV, where ε is 0.07 + 4.9i along a, −1.5 + 3.6i along b and 1.1 + 4.5i along c."]}, "run_times": {"this_property": ["r²SCAN single point with independent-particle optics (6 atoms, 768 k-points, 192-point k-mesh for the optics, 95 bands, k·p interpolation between the k-points): 59 s on 4 vCPUs (AMD EPYC)."]}}